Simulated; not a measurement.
{"formula": "Pd3Ag2Au3", "space_group": "Immm", "property": "orbital make-up of the electronic states", "method": {"name": "r²SCAN, with Löwdin's projections of the states", "program": "our DFT code", "known_error": "In our tests on 61 crystals, our DFT code and VASP agreed within 0.05 eV on a centre and 1 point on a share nine times in ten, but another choice of orbitals often changes a share by 10 to 60% of itself, and typically moves a centre by 0.1 eV, or by 0.3 for an early metal's d and 0.7 for a metal's p."}, "notes": ["Our DFT code projects the states on free atoms' orbitals, made orthogonal by Löwdin's method, and our own script averages over energy, so counts and shares are approximate.", "A shell's centre is the mean energy of the middle 80% of its filled states, over all its element's atoms, and its marks are the means around their 10% and 90% points. Its count includes its share of the bonds, so a formally empty shell has one too.", "Energies are from the Fermi level, and states are counted down to −12 eV. A shell may have gaps between its marks, so its centre is a mean and needn't be a level. Weight in a distant band can pull a mark far out, and the centre too.", "Densities of states are of both spins, and are converged to about 5%, except beside narrow peaks and in dips. Those at the Fermi level are averaged over about 0.1 eV, so beside a steep edge they take in its tail.", "These states are calculated without spin–orbit coupling, which would split Au 5d."], "caution": "Some of these results are doubtful; see the notes after them.", "structure": {"cell": {"a": 3.954, "b": 4.076, "c": 16.272}, "sites": [["Pd", "2a", 0, 0, 0], ["Pd", "4j", 0.5, 0, 0.3759], ["Ag", "4i", 0, 0, 0.2505], ["Au", "2c", 0.5, 0.5, 0], ["Au", "4j", 0.5, 0, 0.1244]], "relaxed_in": "r²SCAN", "starting_structure": "a calculated one from the Open Quantum Materials Database"}, "values": {"filled_shells": {"Pd 4d": {"electrons_per_atom": 9.5, "centre_eV": -2.0, "lower_mark_eV": -4.7, "upper_mark_eV": -0.6}, "Ag 4d": {"electrons_per_atom": 9.9, "centre_eV": -4.38, "lower_mark_eV": -5.8, "upper_mark_eV": -2.5}, "Au 5d": {"electrons_per_atom": 9.7, "centre_eV": -3.97, "lower_mark_eV": -5.6, "upper_mark_eV": -1.5}}, "states_at_the_fermi_level_per_eV_per_atom": 0.22, "mean_states_per_eV_per_atom_in_ranges_from_the_fermi_level": {"−1.5 to 0 eV": 1.38, "−0.3 to 0 eV": 0.36, "0 to 0.3 eV": 0.19, "0 to 1.5 eV": 0.26}, "shares_at_the_fermi_level_percent": {"Pd 4d": 40, "Au 5d": 12, "Ag 4d": 4, "the rest": 44}, "states_at_the_fermi_level_per_eV_per_atom_of_its_element": {"Pd 4d": 0.24, "Ag 4d": 0.031, "Au 5d": 0.074}}, "ground_state": {"method": "r²SCAN", "program": "our DFT code", "energy_above_hull_meV_per_atom": 0, "magnetic_order": "none"}, "notes_on_the_results": {"notes": ["Within 1.5 eV of the Fermi level the density of states, per eV and atom and averaged over about 0.1 eV, is highest (2.06) at −1.40 eV. Within 1.5 eV of the Fermi level it is lowest (0.19) at +0.20 eV.", "The rest of the states lies in shells that aren't named, such as most elements' outer s, or in no orbital, as between the atoms. At the Fermi level it is so large that the named shells are a poor description. Most metals' empty p shells aren't projected on, so their neighbours' counts and shares take in part of that weight."]}, "run_times": {"this_property": ["Our DFT code, r²SCAN single point with density of states (8 atoms, 9×9×9 k-mesh, 17×17×17 k-mesh for the density of states): 39 s on 16 vCPUs (AMD EPYC)."]}}